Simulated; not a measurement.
{"formula": "MgGeTeO6", "space_group": "P-31c", "property": "point defect", "of": {"defect": "Al on Mg's site"}, "method": {"name": "r²SCAN supercell at one k-point, searched from several starting structures in PBEsol, corrected for its size, and set against HSE06's band edges", "program": "VASP 6.6.1, with our DFT code for the band edges and the permittivity, and pydefect 0.10.1 for the correction"}, "notes": ["Charges from +1 to −1 were calculated, in a supercell of 72 atoms whose images lie 9.9 Å apart. There, at one mean-value k-point, away from Γ, VASP relaxed ten defect structures with PBEsol, and then, with r²SCAN, the best at each charge that the defect held. A relaxation stops, often at its first step in the second functional, once it is predicted to gain under 4 meV more in the first or 8 meV in the second, and that gain is counted. One that runs out of steps may have up to 50 meV left. The size correction (after Kumagai and Oba) uses a static permittivity of 7.8 to 10.6 by axis.", "The remaining notes are on the crystal's structure and ground state.", "The gap in r²SCAN is typically 20 to 30% too narrow, by our tests."], "caution": "Some of these results are doubtful; see the notes after them.", "values": {"host_band_gap_eV": 4.73, "stable_charges": [1, 0], "further_charges_may_be_stable": true, "transition_levels": [{"charges": "+1/0", "above_valence_band_eV": null, "below_conduction_band_eV": null}], "formation_energy_with_fermi_level_at_valence_band_top_eV": {"+1": -0.99, "0": null, "-1": 8.09}, "formation_energy_with_fermi_level_in_mid_gap_eV": 1.38, "growth_for_these_energies": {"chemical_potentials_from_elements_at_0_K_eV": {"Al": -7.04, "Mg": -5.34}, "in_equilibrium_with": ["solid GeO₂ from the Materials Project", "solid Al₂TeO₆ (structure by analogy)", "solid Mg₃TeO₆ from the Materials Project", "solid Mg₂Te₃O₈ from the Materials Project"]}, "unpaired_electrons": {"+1": 0, "0": 1}}, "structure": {"cell": {"a": 4.969, "c": 9.096}, "sites": [["Mg", "2b", 0, 0, 0], ["Ge", "2c", "1/3", "2/3", 0.25], ["Te", "2d", "2/3", "1/3", 0.25], ["O", "12i", 0.0045, 0.359, 0.1354]], "relaxed_in": "r²SCAN", "starting_structure": "a calculated one from the Alexandria database"}, "ground_state": {"method": "r²SCAN", "program": "our DFT code", "energy_above_hull_meV_per_atom": 0, "magnetic_order": "none"}, "notes_on_the_results": {"notes": ["Aligned by the mean electrostatic potential, HSE06's valence-band top lies 0.92 eV below r²SCAN's, and its conduction-band bottom 0.32 eV above r²SCAN's, whose gap is 3.49 eV with the supercell's settings. These values leave out spin–orbit coupling, which hardly changes the ground state's gap. Unless it is said below, a deep level stays put while those edges move, so its depth changes by that edge's shift.", "It isn't known whether the defect can turn negative.", "At a charge of +1, it has 6 O at 2.04 Å, where Mg had 6 O at 2.16 Å. At a charge of 0 the defect has the localised electron. 27% of its orbital is on one Te, with 65% in all on six O nearby. The Te's 6 bonds to O, of 1.91 to 1.97 Å, lengthen by between 0.05 and 0.19 Å.", "By these energies the crystal can't form from O₂ at 1000 K and 1 bar (−1.10 eV for O), so the growth that needs the least of that gas is taken, whether or not it is the best.", "The following capture's numbers are only for information, and aren't settled, since the energy of one of its two charges isn't. At a charge of 0 the defect can capture a hole from the valence-band top, which frees 3.93 eV. The atoms then move, by 1.6 amu^½ Å in mass-weighted distance, and give 1.44 eV to phonons, so the emission peaks at 2.49 eV. Of that relaxation, 0.34 eV is the correction for the cell's size, mostly for the ions' polarisation beyond it. The motion and its forces are only those within the cell. By the forces that set off that motion, the phonons' mean energy is 71 meV, and so the Huang–Rhys factor is 20. That makes the band 0.75 eV wide at half its height in the cold, and 0.80 eV at 300 K. The two states' parabolas cross 1.1 eV up, which is the classical barrier to capture without light. Any error in HSE06's gap passes into these energies.", "At a charge of −1 the extra electrons spread widely from each of the search's usual starting structures that settled in PBEsol, whose conduction band lies too low. So three distorted starting structures were relaxed again at a k-point where that band lies 0.46 eV higher. The lowest structure that kept those electrons localised was relaxed in r²SCAN at the usual k-point, and kept them there too.", "At a charge of 0 the electron is loosely trapped. In our tests such ones came out up to 1.1 eV deeper than in HSE06, so that charge's energy and levels aren't settled.", "These numbers aren't settled, and are only for information. With the Fermi level at the valence-band top, the formation energy came out at 2.95 eV at a charge of 0. A localised carrier's energy is from an orbital of the distorted cell without it, and moves with its band edge from r²SCAN to HSE06. Counted from the valence-band top, the runs put the level (+1/0) at 3.94 eV.", "With the Fermi level less than 0.99 eV above the valence-band top its energy is below zero, so it would form until it had pushed the Fermi level back.", "Only the nearest neighbours are listed, so longer bonds may be left out. HSE06 often makes so wide a gap too narrow, by a few tenths of an eV or, in the widest, by over 2 eV, so levels may lie further from one edge or both than is given, and one just inside the true gap may be missed. The edges' error also passes into the formation energies of charged states, and of those with a shallow or localised carrier."], "on_the_method": {"known_error": "Twenty donors' levels were 0.15 eV from measured ones on average, but the seven deeper than 0.1 eV were 0.4 off and the worst 1.4; formation energies were 0.5 eV off for Schottky and Frenkel pairs, nearly all in halides, and a like calculation of neutral oxygen vacancies was 0.8 eV off."}}, "run_times": {"this_property": ["Our DFT code, r²SCAN single point (18 atoms, 75 k-points): 8 s on 4 vCPUs (Intel Xeon Platinum 8488C).", "Our DFT code, HSE06 single point with band energies (18 atoms, 32 k-points, bands at 3 k-points): 45 s on 16 vCPUs (Intel Xeon Platinum 8488C).", "Our DFT code, r²SCAN single point with band energies (18 atoms, 144 k-points, bands at 4 k-points): 15 s on 4 vCPUs (Intel Xeon 6975P-C).", "Our DFT code, r²SCAN DFPT Γ-point phonons, permittivity and Born charges with their ground state (18 atoms, 75 k-points, further k-points of its own for the field's response): 29 s on 16 vCPUs (AMD EPYC).", "pydefect, finite-size charge corrections, 13 runs: 2 s each on 4 vCPUs (Intel Xeon), summing to 26 s.", "Its runs, timed or not, include those on the perfect crystal, and any on an element, but not those behind its hull of competing phases."]}}